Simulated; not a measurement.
{"formula": "Sr4Y2Cu4Fe2O15", "space_group": "Fmmm", "property": "magnetic ground state among collinear orders", "method": {"name": "r²SCAN+U (U = 3 eV on Cu and 2.5 eV on Fe)", "program": "dft", "known_error": "On oxides and halides with a U in our tests, it told rightly whether a magnet has a net moment or is an antiferromagnet in 158 of 184, missed measured ordered moments by 0.3 μB on average, and gave an order to 10 of 11 that really have none. Its competing phases and elements may have used any of our builds. Put on one zero, their energies agreed within 0.13 meV per atom in nine of ten, but about one magnetic run in fifty ended in another state."}, "notes": ["The moments are spins alone, and a site's is that within a sphere whose radius is about 0.4 of its atom's shortest bond.", "A label such as O6 counts that element's sites, in the structure's order.", "In our tests on ten oxides and oxychlorides of divalent Cu, the gap in r²SCAN with a U missed measured ones by 0.4 eV on average, and was from 1.0 too narrow to 0.4 too wide.", "Where Cu is beyond divalent, the gap and the moments can be false: r²SCAN with a U gave both to LaCuO₃, whose films are paramagnetic metals (Wang et al., arXiv:2504.07369, 2025)."], "caution": "Some of these results are doubtful; see the notes after them.", "values": {"magnetic_order": "antiferromagnetic", "kind_of_order_is_decided_in_this_method": true, "net_moment_μB_per_formula_unit": 0.0, "site_moments_μB": {"Cu": [0.6, -0.6], "Fe": [3.14, -3.14], "O6": [0.05, -0.05]}, "list_of_orders": [{"order": "spins opposed in none of the Cu–Cu pairs at 3.42 Å, all of the Fe–Fe pairs at 3.74 Å, all of the Cu–Cu pairs at 3.78 Å, all at 3.85 Å and all of the Cu–Fe pairs at 3.93 Å", "energy_meV_per_magnetic_atom": -73}, {"order": "the ground state's order (spins opposed in all of the Cu–Cu pairs at 3.42 Å, all of the Fe–Fe pairs at 3.74 Å, all of the Cu–Cu pairs at 3.78 Å, all at 3.85 Å and all of the Cu–Fe pairs at 3.93 Å)", "energy_meV_per_magnetic_atom": -72}, {"order": "spins opposed in all of the Cu–Cu pairs at 3.42 Å, all of the Fe–Fe pairs at 3.74 Å, all of the Cu–Cu pairs at 3.78 Å, none at 3.85 Å and all of the Cu–Fe pairs at 3.93 Å", "energy_meV_per_magnetic_atom": -69}, {"order": "Cu opposed to Fe (spins opposed in none of the Cu–Cu pairs at 3.42 Å, none of the Fe–Fe pairs at 3.74 Å, none of the Cu–Cu pairs at 3.78 Å, none at 3.85 Å and all of the Cu–Fe pairs at 3.93 Å)", "energy_meV_per_magnetic_atom": -3.8}, {"order": "parallel spins", "energy_meV_per_magnetic_atom": 0}]}, "structure": {"cell": {"a": 7.678, "b": 7.689, "c": 22.351}, "sites": [["Sr", "16m", 0, 0.2422, 0.0925], ["Y", "8c", 0, 0.25, 0.25], ["Cu", "16n", 0.2479, 0, 0.3232], ["Fe", "8g", 0.2421, 0, 0], ["O", "4a", 0, 0, 0], ["O", "8e", 0.25, 0.25, 0], ["O", "8i", 0, 0, 0.18], ["O", "8i", 0, 0, 0.309], ["O", "16j", 0.25, 0.25, 0.1857], ["O", "16n", 0.2143, 0, 0.4206]], "relaxed_in": "r²SCAN+U (U = 3 eV on Cu and 2.5 eV on Fe)", "starting_structure": "a calculated one from the Materials Project"}, "ground_state": {"method": "r²SCAN+U", "program": "dft", "energy_above_hull_meV_per_atom": 36}, "notes_on_the_results": {"notes": ["By their coarse meshes of k-points, the list's energies can be several meV off.", "Spins are opposed in all of the Cu–Cu pairs at 3.27 Å and in all of the Fe–Fe pairs at 3.72 Å. The pairs that O bridges at over 140° are Fe–O–Fe at 3.72 Å (180°) and 3.85 Å (180°), all opposed; Cu–O–Cu at 3.81 to 3.87 Å (161 to 176°), all opposed; and Cu–O–Fe at 3.95 Å (163°), all opposed.", "This is the lowest state found from 28 collinear starts. The list's distances and energies, per Cu or Fe atom, are from rougher runs with fewer k-points, on the structure relaxed from parallel spins. With the two compared states relaxed and with the full k-points, this state lies 100 meV per Cu or Fe atom below parallel spins. The order that is lowest in the list ends 2.5 meV per Cu or Fe atom above this one. The list leaves out further states, from −68 up.", "The electrons with a U may settle in several states, and this is the lowest that a search found in this cell."]}}